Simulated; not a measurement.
{"step": "SiF4* → SiF3* + F*", "face": "MnP-type RhSi(011)", "about": "Part of a network of reactions for the thermal atomic layer deposition of RhSi on itself. The slab was cut from the crystal at rev-vdW-DF2's lattice (a = 5.570, b = 3.107, c = 6.393 Å), and is 7.0 Å thick, with its lowest 50% of atoms held and Si outermost. In rev-vdW-DF2 it had the lowest surface energy of 38 endings of 9 low-index faces that aren't polar, each in its smallest cell, at chemical potentials midway between those of the film's equilibria with its two neighbouring solids. In rev-vdW-DF2's tests of this slab with Cl, CO and an adatom, a finer k-mesh than the energies' moved an energy of adsorption by up to 0.02 eV (1.2%), and more held layers by 0.05 eV (3.8%), where the percentages are of those energies' mean size. The film is taken to be this form of the crystal, though it may grow in another, or be amorphous.", "method": "Plane-wave PAW DFT in our DFT code. rev-vdW-DF2 made the structures and vibrations, from starts that learned potentials proposed, and r²SCAN+rVV10, optB88-vdW and RPBE are single points on those structures. optB88-vdW is close kin to rev-vdW-DF2, so their agreement shows little, and RPBE has no dispersion, so it binds large fragments too weakly. A star marks what is adsorbed. Each fragment is alone in its cell on a clean face, where a film that grows is crowded and rough. Energies are electronic, with no zero-point energy unless they say so. The slab is Rh48Si48, with its lowest 48 atoms held, in a cell of 1.58 nm² by 25 Å, with a dipole correction. Its k-mesh is 2×2 shifted for structures and 2×2 shifted for energies, which are extrapolated from a Gaussian smearing of 0.2 eV. Each energy had a search for lower electronic states. rev-vdW-DF2's also tested for a magnet, and the other methods have spin only where it found one. Wavenumbers are with the slab held still, so by the reduced mass the stretch of a bond to one of its atoms is too low, by up to about half where that atom is much the lighter. Reactants and products are each at their lowest found, and apart, from runs that aren't among those timed here. For a metal complex that any cycle doses, a whole silane, H2, O2, O3 and N2O, that is only among the forms in which it lands from the gas. Free molecules and solids were relaxed in rev-vdW-DF2 too, in cells and meshes of their own, and each method has one cutoff for them and the slab. Atoms count as bonded within 1.22 times the sum of their covalent radii plus 0.1 Å, and hollows of different stacking aren't told apart.", "search": "The learned potential PET-MAD began 18 scans and 40 guesses with the bonds half made, and refined the lowest, which it also tried at 24 other places. Another learned potential climbed from 32 copies of the lowest tops. DFT tried 4 of the lowest paths, and a lower one may exist. Moves between sites and conformers are taken to be faster than the step. One calculator jumped between all these structures, which is the likely cause of any warning on its trajectory's energy.", "known_errors": ["Against 15 barriers of small molecules on Ru, Rh, Ir and NiAl, derived from measurements (three are those of functionals that match molecular beams, one of them RPBE), the mean absolute error was 0.41 eV (46% of the mean size) in rev-vdW-DF2, 0.50 (55%) in r²SCAN+rVV10, 0.35 (39%) in optB88-vdW and 0.16 (18%) in RPBE. On average rev-vdW-DF2 put the 7 from the gas 0.56 eV (77%) too low, the 5 splittings on the surface 0.29 eV (31%) too low and the 3 recombinations 0.28 eV (22%) too high. In rev-vdW-DF2, 29 differences between them of over 0.2 eV (0.87 on average) were 58% off, and 86% had the right sign. So rev-vdW-DF2 missed our pass mark (0.2 eV and 25%, with differences under 50% off and 85% right in sign). RPBE met it. Trends between faces are barely tested. No measured case had a halogen, a precursor or a large ligand, or was on Mo or a silicide.", "A random 162 steps were searched again on PET-MAD alone, about three times as hard and from another seed. In rev-vdW-DF2 its top was over 0.1 eV lower (about 14% of a typical barrier) in 24, and that much higher in 11. Only 10 of the lower ones were converged saddles that lead to the products, and those were at most 0.5 eV lower.", "As a test of the program alone, VASP made r²SCAN+rVV10 single points on the same structures for 1099 steps of smaller fragments without spin. Its barriers differed from our DFT code's by a mean 0.004 eV (0.6% of their mean size), and by at most 0.03."], "outcome": "The top is a saddle that was converged on DFT's forces, with a negative curvature along its mode. DFT relaxations from its two sides gave the structures before and after it. Those could stop at 0.05 eV/Å, so either may be a shelf and no true minimum.", "top_above_the_reactants_eV": {"rev-vdW-DF2": 0.69, "r²SCAN+rVV10": 0.68, "optB88-vdW": 0.74, "RPBE": 1.04, "range": "0.36 eV, 46% of their mean size (0.06 eV without RPBE)"}, "top_above_the_free_molecule_eV": {"rev-vdW-DF2": 0.46, "r²SCAN+rVV10": 0.38, "optB88-vdW": 0.42, "RPBE": 1.14, "range": "0.76 eV, 127% of their mean size (0.08 eV without RPBE)", "signs": "agree"}, "reaction_energy_eV": {"rev-vdW-DF2": -1.02, "r²SCAN+rVV10": -1.1, "optB88-vdW": -1.0, "RPBE": -0.69, "range": "0.41 eV, 43% of their mean size (0.10 eV without RPBE)", "signs": "agree"}, "rates": {"about": "By transition-state theory, at kT/h over the highest in free energy of the top and the two sides, with no tunnelling, diffusion or count of equivalent paths. Where two fragments meet, a constant is per site, and is to be multiplied by both coverages. The adsorbate's atoms vibrate harmonically on a rigid slab, with imaginary modes and those under 50 cm⁻¹ raised to that, which understates the entropy of what is loosely bound.", "°C": [200, 300, 400], "forward": {"rev-vdW-DF2_zero_point_change_to_the_top_eV": -0.04, "rev-vdW-DF2_prefactor_over_the_top_at_300_°C_per_s": "5.2e+11", "log10_rate_constant_per_s": {"rev-vdW-DF2": [4.7, 6.0, 6.9], "r²SCAN+rVV10": [4.8, 6.0, 6.9], "optB88-vdW": [4.2, 5.6, 6.5], "RPBE": [1.0, 2.9, 4.2], "range": [3.8, 3.1, 2.7], "range_without_RPBE": [0.6, 0.4, 0.4]}}, "backward": {"rev-vdW-DF2_zero_point_change_to_the_top_eV": -0.01, "rev-vdW-DF2_prefactor_over_the_top_at_300_°C_per_s": "3.9e+12", "log10_rate_constant_per_s": {"rev-vdW-DF2": [-5.6, -2.5, -0.2], "r²SCAN+rVV10": [-6.3, -3.0, -0.7], "optB88-vdW": [-5.9, -2.7, -0.4], "RPBE": [-5.8, -2.6, -0.3], "range": [0.7, 0.5, 0.5], "range_without_RPBE": [0.7, 0.5, 0.5]}}, "from_the_gas": {"about": "Of an ideal gas that is trapped at every collision, and then either leaves or takes this step, on 15 sites a nm².", "collisions_per_site_and_s_at_10_Pa": [7900.0, 7200.0, 6600.0], "log10_chance_per_collision": {"rev-vdW-DF2": [-8.1, -7.1, -6.3], "r²SCAN+rVV10": [-7.3, -6.4, -5.8], "optB88-vdW": [-7.7, -6.8, -6.1], "RPBE": [-15.4, -13.1, -11.5], "range": [8.1, 6.7, 5.7], "range_without_RPBE": [0.8, 0.7, 0.5]}}}, "in_rev-vdW-DF2": {"apart": {"SiF4*": "no bond to the slab", "F*": "F to 1 Si", "SiF3*": "Si to 2 Rh"}, "along_the_path": {"before": {"eV_against_the_top_on_the_structures_mesh": -0.69, "parting_F1–Si2_Å": 1.58, "bonded": "no bond to the slab"}, "top": {"eV_against_the_top_on_the_structures_mesh": 0.0, "parting_F1–Si2_Å": 1.73, "bonded": "F to 1 Si; Si to 1 Rh"}, "after": {"eV_against_the_top_on_the_structures_mesh": -1.68, "parting_F1–Si2_Å": 3.02, "bonded": "F to 1 Si; Si to 2 Rh"}}, "at_the_top": {"bonds_to_the_slab_Å": {"F1–Si(s)": [1.97], "Si2–Rh(s)": [2.93]}, "own_bonds_Å": {"F1–Si2": 1.73, "Si2–F3": 1.6, "Si2–F4": 1.6, "Si2–F5": 1.61}, "bader_charge_e": -0.43, "bader_charges_e": {"F1": -0.9, "Si2": 3.04, "F3": -0.83, "F4": -0.87, "F5": -0.87}, "work_function_eV": {"clean": 4.84, "with_it": 5.22}, "d_band_centre_of_the_bonded_atoms_when_clean_eV": -2.06, "largest_move_of_a_slab_atom_Å": 0.13, "wavenumbers_cm-1": "111i 19 40 61 94 113 189 224 329 378 428 516 758 836 889", "structure_Å": "F1 0.00 0.00 1.94; Si2 1.43 0.91 2.26; F3 1.31 0.52 3.81; F4 2.93 0.39 2.05; F5 1.19 2.50 2.40; Si(s) -0.49 0.03 0.03; Rh(s) 1.43 1.24 -0.65"}}, "notes": ["SiF4* is taken as it lands from the gas, with no full bond from its Si to the slab. A form with one may be much lower, and may be the one in which it lands on another face."], "run_times": ["a search for a fragment's poses with the learned potential PET-MAD (101 atoms): 480 s on 16 vCPUs (AMD EPYC).", "a search for a step's saddles with the learned potential PET-MAD (101 atoms): 1,296 s on 16 vCPUs (AMD EPYC).", "rev-vdW-DF2 search for a saddle and its ends in our DFT code, with the learned potential PET-MAD choosing the steps, 2 runs (101 atoms): 1,115 to 2,817 s each on 16 vCPUs (AMD EPYC, Intel Xeon).", "rev-vdW-DF2 relaxation of a slab in our DFT code (96 atoms): 34 s on 16 vCPUs (AMD EPYC).", "rev-vdW-DF2 single point on a slab in our DFT code, with a search for lower electronic states, 3 runs (96 to 101 atoms): 30 to 291 s each on 16 vCPUs (AMD EPYC).", "r²SCAN+rVV10 single point on a slab in our DFT code, with a search for lower electronic states, 2 runs (96 to 101 atoms): 138 to 172 s each on 16 vCPUs (AMD EPYC).", "optB88-vdW single point on a slab in our DFT code, with a search for lower electronic states, 2 runs (96 to 101 atoms): 26 to 85 s each on 16 vCPUs (AMD EPYC, Intel Xeon).", "RPBE single point on a slab in our DFT code, with a search for lower electronic states, 2 runs (96 to 101 atoms): 19 to 84 s each on 16 vCPUs (AMD EPYC, Intel Xeon).", "searches for saddles and their ends with a learned potential, and not DFT (101 atoms): 26 s on one shared H100.", "rev-vdW-DF2 force constants of an adsorbate by finite differences in our DFT code (101 atoms): 531 s on 16 vCPUs (AMD EPYC)."]}